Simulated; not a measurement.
{"material": "amorphous La₅₄Ti₄₆ oxide", "family": "amorphous high-κ oxides", "design": {"base": "La", "second": "Ti", "second_percent": 46, "third": null, "third_percent": 0, "fourth": null, "fourth_percent": 0, "nitrogen": 0}, "nominal_atomic_percent": {"La": 19.78, "O": 63.37, "Ti": 16.85}, "method": "One cell of this glass, which learned potentials quenched from the melt and DFT then relaxed. One cell's values scatter about the glass's. Springs kept the hot anions from pairing. So fast a quench leaves more disorder than a real glass has, and the composition may really crystallise or unmix. VASP then calculated the cells in r²SCAN+rVV10 at one k-point, without spin. A cell counts as relaxed if no force is over 0.15 eV/Å. A learned potential proposes how the ions follow a strain or a field, and directions in which it slides are pinned. That can leave one cell's modulus a fifth too high. The moduli are Voigt's averages, an upper bound. Neighbours are counted within 1.32 times the cation's usual distance to its three nearest anions, and their means are over the cations. The mean bond length averages each kind of bond's median. The formation energy is from the elements' crystals and molecules, whose runs had their own cutoff and k-meshes, with no correction. The electrons' responses are plain r²SCAN's. The spectrum is of independent electrons on a finer mesh, with the empty bands raised by HSE06's shift. Tauc's line is fitted where α is 30,000 to 200,000 per cm, and no gap is given where it ends well below the cells' lowest transitions. The index is at 633 nm, from ε∞ in a finite field, with that spectrum's dispersion.", "check_against_measurements": {"summary": "Against measurements on dense films and bulk glasses of oxides and oxynitrides, this method's mean error, and its root-mean-square error in a change, were: density 1% low and 5% (45 cases); Young's modulus 18% low and 21% (29 cases); index 1% high and 3% (34 cases); dielectric constant κ 3% low and 37% (76 cases); Tauc gap 13% low and 23% (31 cases, and 1 with no value). Over amorphous materials of all sorts, they were 1% high and 2% for 50 bond lengths, and 1% high and 13% for 53 coordination numbers. No formation energy or thermal conductivity was compared.", "properties": {"density": {"bar": "met", "least_change_taken_as_resolved": "12%"}, "Young's modulus": {"bar": "missed, with an error in a change of 21% (23% among films), against a bar of 11% and 64% for predicting no change", "least_change_taken_as_resolved": "26%"}, "refractive index": {"bar": "missed, with an error in a change of 4.1% among films, against a bar of 3.5% and 19% for predicting no change", "least_change_taken_as_resolved": "7%"}, "dielectric constant κ": {"bar": "missed, with an error in a change of 37% (45% among films), against a bar of 15% and 90% for predicting no change", "least_change_taken_as_resolved": "57%"}, "Tauc gap": {"bar": "missed, with an error in a change of 23%, against a bar of 9% and 39% for predicting no change", "least_change_taken_as_resolved": "26%"}, "mean bond length": {"bar": "missed, with an error in a change of 2.7% among films, against a bar of 2% and 22% for predicting no change", "least_change_taken_as_resolved": "4%"}, "mean coordination number": {"bar": "missed, with an error in a change of 13% (15% among films), against a bar of 10% and 69% for predicting no change", "least_change_taken_as_resolved": "17%"}}}, "known_limit": "In the comparison with measurements, five of nine films with much La or Zr had a calculated κ of 1.6 to 1.8 times the measured one, though two of LaLuO₃ had a third too little. So a rise in κ that comes from adding either may not be real.", "atoms_in_the_cell": {"La": 20, "O": 64, "Ti": 17}, "density_g_per_cm3": 5.328, "youngs_modulus_gpa": 84.01, "mean_coordination": 6.27, "mean_bond_length_angstrom": 2.271, "formation_energy_ev_per_atom": -3.619, "static_dielectric_constant": 25.781, "refractive_index": 2.145, "tauc_gap_ev": 4.477, "bulk_modulus_gpa": 78.037, "shear_modulus_gpa": 31.808, "electronic_dielectric_constant": 4.419, "hse06_gap_between_levels_at_gamma_ev": 4.504, "failures": [], "structure_from_the_learned_potential": {"cubic_cell_side_angstrom": 11.326, "positions_angstrom": {"La": [[7.227, 9.954, 3.917], [2.174, 0.832, 0.593], [3.516, 3.992, 6.384], [7.593, 8.735, 9.748], [2.7, 6.019, 2.923], [3.767, 10.054, 9.122], [10.727, 9.029, 2.065], [0.537, 2.616, 8.882], [10.636, 6.099, 10.045], [4.877, 7.83, 6.244], [5.314, 1.98, 3.411], [8.259, 3.645, 0.143], [11.17, 9.678, 9.043], [9.577, 1.642, 3.656], [8.732, 7.36, 6.64], [3.389, 9.84, 3.23], [7.747, 3.43, 7.324], [10.196, 5.59, 3.261], [6.034, 0.55, 0.268], [1.2, 7.724, 5.796]], "O": [[5.919, 6.226, 0.886], [0.08, 9.722, 6.503], [1.238, 2.335, 2.338], [7.031, 8.514, 5.686], [1.618, 9.967, 1.686], [2.404, 4.232, 4.29], [3.356, 4.925, 0.826], [7.293, 0.779, 2.964], [0.386, 8.015, 0.082], [4.95, 4.498, 2.929], [9.266, 7.474, 8.904], [7.495, 4.892, 9.583], [6.325, 10.689, 9.359], [0.643, 7.543, 8.414], [8.309, 1.295, 11.274], [1.827, 10.277, 10.418], [9.046, 6.158, 0.805], [7.708, 0.85, 6.904], [2.24, 0.379, 7.487], [4.963, 5.757, 5.232], [2.561, 6.057, 6.958], [3.315, 7.885, 1.467], [0.482, 1.05, 4.776], [4.976, 11.146, 4.602], [6.495, 1.947, 9.121], [3.931, 5.878, 9.395], [1.723, 3.043, 11.074], [10.621, 5.934, 5.667], [10.559, 3.784, 10.735], [9.887, 3.307, 1.878], [2.461, 10.498, 5.313], [6.365, 3.297, 5.097], [4.163, 0.587, 1.816], [1.04, 3.272, 6.546], [9.358, 2.931, 5.736], [10.777, 0.664, 7.502], [8.701, 8.014, 2.898], [5.513, 4.278, 7.818], [11.214, 0.882, 10.529], [7.138, 8.376, 0.666], [3.03, 8.467, 7.587], [0.59, 5.173, 1.594], [4.104, 1.121, 10.216], [11.162, 3.657, 4.19], [7.645, 5.468, 5.947], [9.235, 10.835, 4.953], [8.919, 9.814, 7.804], [3.22, 1.846, 5.015], [2.965, 8.02, 10.133], [6.202, 7.164, 8.411], [0.438, 7.408, 3.437], [6.169, 2.941, 1.189], [5.025, 10.492, 7.099], [9.552, 9.921, 10.86], [4.854, 9.644, 0.053], [10.224, 0.036, 1.895], [1.493, 5.382, 9.658], [10.183, 4.204, 7.946], [4.752, 1.623, 7.336], [2.995, 3.288, 8.764], [4.948, 3.892, 10.44], [3.144, 7.848, 4.504], [7.574, 5.534, 3.063], [5.513, 8.715, 2.719]], "Ti": [[2.417, 6.922, 8.606], [0.955, 11.322, 6.224], [1.411, 2.681, 4.169], [9.297, 11.171, 6.729], [2.934, 4.512, 10.342], [4.685, 2.517, 9.162], [7.738, 6.914, 1.741], [3.813, 0.334, 6.001], [5.145, 4.538, 1.154], [6.463, 5.018, 4.576], [9.796, 0.298, 0.145], [0.255, 3.552, 1.014], [10.767, 4.081, 6.171], [2.038, 8.713, 0.205], [5.189, 8.186, 1.039], [6.227, 0.442, 7.886], [5.804, 5.486, 9.112]]}}, "structure_relaxed_by_dft": {"cubic_cell_side_angstrom": 11.289, "positions_angstrom": {"La": [[7.206, 9.931, 3.884], [2.166, 0.825, 0.581], [3.526, 3.978, 6.361], [7.553, 8.706, 9.729], [2.671, 6.01, 2.908], [3.76, 10.03, 9.088], [10.68, 8.994, 2.011], [0.544, 2.602, 8.848], [10.597, 6.058, 10.019], [4.878, 7.801, 6.211], [5.28, 1.967, 3.406], [8.209, 3.653, 0.178], [11.102, 9.614, 9.036], [9.538, 1.636, 3.647], [8.719, 7.347, 6.632], [3.376, 9.807, 3.215], [7.739, 3.417, 7.301], [10.144, 5.587, 3.263], [6.028, 0.547, 0.296], [1.198, 7.721, 5.771]], "O": [[5.911, 6.212, 0.859], [0.031, 9.697, 6.483], [1.206, 2.317, 2.33], [7.033, 8.483, 5.651], [1.609, 9.927, 1.669], [2.405, 4.213, 4.269], [3.342, 4.918, 0.814], [7.252, 0.759, 2.898], [0.383, 7.995, 0.04], [4.922, 4.486, 2.925], [9.275, 7.507, 8.9], [7.495, 4.878, 9.55], [6.292, 10.643, 9.347], [0.647, 7.523, 8.36], [8.281, 1.321, 11.237], [1.815, 10.233, 10.368], [9.039, 6.169, 0.792], [7.694, 0.874, 6.867], [2.245, 0.375, 7.479], [4.96, 5.719, 5.23], [2.538, 6.033, 6.912], [3.303, 7.839, 1.455], [0.471, 1.053, 4.781], [4.965, 11.1, 4.59], [6.5, 1.935, 9.09], [3.919, 5.847, 9.336], [1.724, 3.042, 11.044], [10.594, 5.935, 5.656], [10.504, 3.747, 10.707], [9.833, 3.315, 1.897], [2.436, 10.449, 5.302], [6.349, 3.273, 5.084], [4.12, 0.576, 1.838], [1.041, 3.253, 6.515], [9.346, 2.911, 5.715], [10.736, 0.673, 7.507], [8.69, 7.979, 2.915], [5.512, 4.258, 7.799], [11.186, 0.874, 10.496], [7.116, 8.384, 0.695], [3.038, 8.431, 7.55], [0.573, 5.165, 1.564], [4.086, 1.123, 10.199], [11.132, 3.659, 4.179], [7.657, 5.446, 5.897], [9.196, 10.81, 4.921], [8.839, 9.803, 7.79], [3.214, 1.837, 5.004], [2.974, 7.982, 10.086], [6.194, 7.147, 8.374], [0.432, 7.394, 3.41], [6.114, 2.91, 1.181], [5.02, 10.453, 7.071], [9.497, 9.901, 10.856], [4.81, 9.618, 0.07], [10.196, 0.035, 1.896], [1.486, 5.36, 9.614], [10.137, 4.183, 7.926], [4.743, 1.605, 7.324], [2.986, 3.259, 8.736], [4.944, 3.89, 10.404], [3.14, 7.804, 4.476], [7.553, 5.482, 3.014], [5.483, 8.675, 2.731]], "Ti": [[2.409, 6.894, 8.56], [0.946, 11.286, 6.224], [1.407, 2.674, 4.162], [9.269, 11.14, 6.706], [2.927, 4.482, 10.299], [4.682, 2.495, 9.134], [7.722, 6.903, 1.738], [3.8, 0.318, 5.993], [5.115, 4.527, 1.154], [6.456, 4.988, 4.557], [9.761, 0.317, 0.151], [0.241, 3.533, 1.018], [10.737, 4.079, 6.155], [2.042, 8.681, 0.192], [5.165, 8.159, 1.044], [6.23, 0.438, 7.868], [5.796, 5.466, 9.091]]}}, "run_times": ["melt and quench on the learned potential PET-MAD-S 1.6 (with VASP's single points, to correct its pressure), 6 runs (101 atoms): 7,228 to 13,974 s each on 4 vCPUs (AMD EPYC).", "r²SCAN+rVV10 relaxation in VASP, 6 runs (101 atoms): 634 to 3,073 s each on 16 vCPUs (AMD EPYC, Intel Xeon).", "r²SCAN response to a field in VASP, 4 runs (101 atoms): 1,892 to 6,715 s each on 16 vCPUs (AMD EPYC, Intel Xeon).", "r²SCAN+rVV10 force constants in VASP, 4 runs (101 atoms): 1,545 to 2,763 s each on 16 vCPUs (AMD EPYC).", "r²SCAN+rVV10 elastic constants in VASP, 6 runs (101 atoms): 1,385 to 4,797 s each on 16 vCPUs (AMD EPYC, Intel Xeon).", "HSE06 levels in VASP, 4 runs (101 atoms): 408 to 704 s each on 16 vCPUs (AMD EPYC, Intel Xeon).", "r²SCAN optical spectrum in VASP, 4 runs (101 atoms): 908 to 2,322 s each on 16 vCPUs (AMD EPYC, Intel Xeon)."]}